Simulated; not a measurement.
{"formula": "PrVO3", "space_group": "P2_1/c", "property": "band gap", "method": {"name": "HSE06, without phonons or spin–orbit coupling", "program": "our DFT code", "known_error": "In our tests on seven magnetic oxides of Ti or V, HSE06's gap was 0.9 to 2.2 eV wider than the measured one."}, "notes": ["Whether the gap is direct is judged in the zone of the magnetic cell, which is twice as large as the crystal's primitive cell and folds its bands.", "Real 4f levels can lie within the gap, and absorb light below it.", "Excitations within a partly filled d shell can absorb light far below this gap.", "The remaining notes are on the crystal's structure and ground state.", "Pr is calculated as trivalent, with its 4f electrons held in the core, so their moment and levels are left out. Its PAW file is pslibrary's, regenerated with an added f projector that was set by agreement with VASP.", "Pr's filled 4f level can really lie above the anions' bands, and narrow the gap greatly. Pr₂O₃'s measured optical gap is 3.9 eV (quoted by Boust et al., arXiv:2110.00400), while in our test HSE06 gave 5.3 with Pr's 4f shell frozen.", "r²SCAN+U can choose the wrong magnetic order, or give one to a crystal that really has none.", "With a U, an order of the d orbitals can distort a crystal far more than it really does."], "values": {"band_gap_eV": 2.87, "gap_type": "indirect", "least_direct_gap_eV": 2.9, "sizes_of_the_largest_moments_within_atomic_spheres_μB": {"V": 1.5}}, "measured": ["Measured: ordered moment 1.36 μB (single crystal, for V, 10 K, single-crystal neutron diffraction).", "Measured: ordered moment 1.36 μB (monoclinic P21/b, single crystal, for V, low temperature, neutron diffraction)."], "structure": {"cell": {"a": 5.49, "b": 5.575, "c": 9.539, "beta": 124.44}, "sites": [["Pr", "4e", 0.238, 0.0445, 0.7487], ["V", "2a", 0, 0, 0], ["V", "2d", 0.5, 0, 0.5], ["O", "4e", 0.1603, 0.2155, 0.455], ["O", "4e", 0.2483, 0.7122, 0.4587], ["O", "4e", 0.336, 0.0194, 0.2543]], "relaxed_in": "r²SCAN+U (U = 1 eV on V)", "starting_structure": "a calculated one from the Materials Project"}, "ground_state": {"method": "r²SCAN+U", "program": "our DFT code", "energy_above_hull_meV_per_atom": 0, "band_gap_eV": 1.35, "magnetic_order_without_4f_moments": "antiferromagnetic"}, "notes_on_the_results": {"notes": ["The remaining notes are on the crystal's structure and ground state.", "The crystal's relaxation began in space group Pnma with 20 atoms in the primitive cell, and didn't keep that symmetry."]}, "run_times": {"this_property": ["Our DFT code, HSE06 single point with band energies (40 atoms, 16 k-points, bands at 6 k-points, spin-polarised): 21 min on 32 vCPUs (AMD EPYC)."]}}